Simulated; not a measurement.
{"formula": "PbBi2CdO6", "space_group": "R3", "property": "spin–orbit splittings at the band edges", "method": {"name": "r²SCAN with spin–orbit coupling", "program": "dft", "known_error": "In our tests on 11 semiconductors with no atom heavier than tellurium, r²SCAN's split-off energies were typically 5% under the measured ones (in Carrier and Wei, arXiv:cond-mat/0403409), while its gaps are usually too narrow, and its spin splittings have had only one test against measurement (Sakano et al., arXiv:1205.3005)."}, "notes": ["The bands, and so the gap, were made self-consistent with spin–orbit coupling, with no atom moved.", "Coordinates of k are in the reciprocal axes of the conventional cell.", "The remaining notes are on the crystal's structure and ground state.", "The gap of an oxide of Zn, Cd, In or tetravalent Sn in r²SCAN is often half the real one."], "structure": {"cell": {"a": 5.972, "c": 14.832}, "sites": [["Pb", "3a", 0, 0, 0], ["Bi", "3a", 0, 0, 0.214], ["Bi", "3a", 0, 0, 0.7139], ["Cd", "3a", 0, 0, 0.4908], ["O", "9b", 0.0293, 0.749, 0.1082], ["O", "9b", 0.0301, 0.4177, 0.276]], "relaxed_in": "r²SCAN", "starting_structure": "a calculated one from the Alexandria database"}, "values": {"r²SCAN_gap_without_the_coupling_eV": 2.19, "r²SCAN_gap_with_the_coupling_eV": 2.12, "valence_top_at": "near k = (0.29, −0.25, 1.04)", "conduction_bottom_at": "near k = (0.12, 0.12, 0)", "valence_spin_splitting_meV": 15, "conduction_spin_splitting_meV": 86}, "ground_state": {"method": "r²SCAN", "program": "dft", "energy_above_hull_meV_per_atom": 23, "magnetic_order": "none"}, "notes_on_the_results": {"notes": ["Without the coupling, neither edge is a threefold level that lies clear of the other bands, so no split-off energy is given.", "Spins at the valence edge: the band's two branches lie 15 meV apart. The edge is a valley away from the k-points at which time reversal makes them meet, so it has no linear coefficient. Of such points the band comes nearest to the edge at the zone-boundary point k = (0, 0.5, 1), 96 meV lower, near which its branches part by 2αk, with α of 0.08 eV Å roughly along [0 1 0], 0.05 roughly along [3 1 1], and next to nothing at right angles to both.", "Spins at the conduction edge: the band's two branches lie 86 meV apart. The edge is a valley away from the k-points at which time reversal makes them meet, so it has no linear coefficient. Of such points the band comes nearest to the edge at Γ, 54 meV higher, near which its branches part by 2αk, with α of 0.15 eV Å across [0 0 1] and next to nothing along it."]}, "run_times": {"this_property": ["r²SCAN+SOC single point with band energies (10 atoms, 4×4×4 k-mesh, with a search for the band edges over many further k-points): 8 s on 16 vCPUs (AMD EPYC)."]}}